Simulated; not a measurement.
{"formula": "Ce(SO4)2·4H2O", "space_group": "Fddd", "property": "infrared spectrum", "method": {"name": "r²SCAN+rVV10, from the harmonic vibrations at Γ and the Born charges, with the response to a field in r²SCAN", "program": "dft", "known_error": "In our tests of r²SCAN on 200 measured infrared and Raman lines of 41 crystals, half of the frequencies were within 1.6% and nine in ten within 7%, soft ones worst, but no intensity was compared with a measurement."}, "notes": ["By symmetry, the optical modes are 16Ag + 17B1g + 18B2g + 18B3g, seen in Raman spectra alone; 16B1u + 17B2u + 17B3u, seen in infrared spectra alone; and 16Au, seen in neither.", "Only a few kinds of bond are examined in naming a mode's motion, so it may also stretch others.", "The lines are at their harmonic, transverse frequencies. Stability away from Γ wasn't calculated. Intensities are areas, averaged over directions and for a mole of the formula as it's written. A relative one has the largest as 100, and is null where symmetry forbids the line. Brackets give the direction of the field that is absorbed. Only the main shares of the kinetic energy are given.", "Harmonic stretches of bonds to H lie several per cent above the real ones.", "The remaining notes are on the crystal's structure and ground state.", "The gap in r²SCAN+rVV10 is typically 20 to 30% too narrow, by our tests."], "caution": "Some of these results are doubtful; see the notes after them.", "values": {"infrared_active_lines": 50, "strongest_line_cm-1": 3289, "its_intensity_km_per_mol": 11196, "total_intensity_km_per_mol": 35936, "highest_polar_longitudinal_frequency_cm-1": 3473, "lines": [{"frequency_cm-1": 20, "symmetry": "B3g", "relative_intensity": null, "raman_active": true, "kinetic_energy": "O 49%, Ce 36%"}, {"frequency_cm-1": 33, "symmetry": "B2g", "relative_intensity": null, "raman_active": true, "kinetic_energy": "O 48%, Ce 38%"}, {"frequency_cm-1": 68, "symmetry": "B3u (∥ a)", "relative_intensity": 0, "raman_active": false, "kinetic_energy": "O 79%"}, {"frequency_cm-1": 70, "symmetry": "B2u (∥ b)", "relative_intensity": 0, "raman_active": false, "kinetic_energy": "O 82%"}, {"frequency_cm-1": 70, "symmetry": "B3g", "relative_intensity": null, "raman_active": true, "kinetic_energy": "O 84%"}, {"frequency_cm-1": 84, "symmetry": "B3u (∥ a)", "relative_intensity": 0, "raman_active": false, "kinetic_energy": "O 79%, Ce 15%"}, {"frequency_cm-1": 95, "symmetry": "Ag", "relative_intensity": null, "raman_active": true, "kinetic_energy": "O 73%, S 25%", "motion": "shifts SO₄ groups"}, {"frequency_cm-1": 98, "symmetry": "B2g", "relative_intensity": null, "raman_active": true, "kinetic_energy": "O 75%"}, {"frequency_cm-1": 105, "symmetry": "B2u (∥ b)", "relative_intensity": 0, "raman_active": false, "kinetic_energy": "O 95%", "motion": "turns SO₄ groups"}, {"frequency_cm-1": 108, "symmetry": "B2g", "relative_intensity": null, "raman_active": true, "kinetic_energy": "O 90%", "motion": "turns SO₄ groups"}, {"frequency_cm-1": 113, "symmetry": "B1g", "relative_intensity": null, "raman_active": true, "kinetic_energy": "Ce 55%, O 36%"}, {"frequency_cm-1": 115, "symmetry": "B3g", "relative_intensity": null, "raman_active": true, "kinetic_energy": "O 48%, Ce 45%"}, {"frequency_cm-1": 125, "symmetry": "B3u (∥ a)", "relative_intensity": 1, "raman_active": false, "kinetic_energy": "O 68%, Ce 21%"}, {"frequency_cm-1": 126, "symmetry": "B3g", "relative_intensity": null, "raman_active": true, "kinetic_energy": "O 91%"}, {"frequency_cm-1": 128, "symmetry": "B1u (∥ c)", "relative_intensity": 0, "raman_active": false, "kinetic_energy": "O 82%", "motion": "turns SO₄ groups"}, {"frequency_cm-1": 128, "symmetry": "B1g", "relative_intensity": null, "raman_active": true, "kinetic_energy": "O 90%", "motion": "turns SO₄ groups"}, {"frequency_cm-1": 138, "symmetry": "Au", "relative_intensity": null, "raman_active": false, "kinetic_energy": "O 74%, S 25%", "motion": "shifts SO₄ groups"}, {"frequency_cm-1": 140, "symmetry": "B3g", "relative_intensity": null, "raman_active": true, "kinetic_energy": "O 81%", "motion": "turns SO₄ groups"}, {"frequency_cm-1": 144, "symmetry": "B2u (∥ b)", "relative_intensity": 3, "raman_active": false, "kinetic_energy": "O 57%, Ce 35%"}, {"frequency_cm-1": 150, "symmetry": "B1g", "relative_intensity": null, "raman_active": true, "kinetic_energy": "O 84%", "motion": "shifts H₂O groups"}, {"frequency_cm-1": 153, "symmetry": "B2g", "relative_intensity": null, "raman_active": true, "kinetic_energy": "O 62%, Ce 24%"}, {"frequency_cm-1": 158, "symmetry": "B3u (∥ a)", "relative_intensity": 2, "raman_active": false, "kinetic_energy": "O 75%"}, {"frequency_cm-1": 160, "symmetry": "B1u (∥ c)", "relative_intensity": 0, "raman_active": false, "kinetic_energy": "O 94%", "motion": "shifts H₂O groups"}, {"frequency_cm-1": 161, "symmetry": "Au", "relative_intensity": null, "raman_active": false, "kinetic_energy": "O 94%", "motion": "shifts H₂O groups"}, {"frequency_cm-1": 164, "symmetry": "Ag", "relative_intensity": null, "raman_active": true, "kinetic_energy": "O 95%", "motion": "shifts H₂O groups"}, {"frequency_cm-1": 169, "symmetry": "B1u (∥ c)", "relative_intensity": 3, "raman_active": false, "kinetic_energy": "O 52%, Ce 38%"}, {"frequency_cm-1": 172, "symmetry": "B1g", "relative_intensity": null, "raman_active": true, "kinetic_energy": "O 68%, Ce 22%", "motion": "shifts H₂O groups"}, {"frequency_cm-1": 173, "symmetry": "B3u (∥ a)", "relative_intensity": 0, "raman_active": false, "kinetic_energy": "O 94%", "motion": "turns SO₄ groups"}, {"frequency_cm-1": 184, "symmetry": "B2g", "relative_intensity": null, "raman_active": true, "kinetic_energy": "O 89%", "motion": "turns SO₄ groups"}, {"frequency_cm-1": 194, "symmetry": "Ag", "relative_intensity": null, "raman_active": true, "kinetic_energy": "O 96%", "motion": "turns SO₄ groups"}, {"frequency_cm-1": 195, "symmetry": "B3g", "relative_intensity": null, "raman_active": true, "kinetic_energy": "O 87%"}, {"frequency_cm-1": 196, "symmetry": "B2u (∥ b)", "relative_intensity": 4, "raman_active": false, "kinetic_energy": "O 69%, Ce 15%"}, {"frequency_cm-1": 208, "symmetry": "B2u (∥ b)", "relative_intensity": 2, "raman_active": false, "kinetic_energy": "O 88%", "motion": "turns SO₄ groups"}, {"frequency_cm-1": 223, "symmetry": "Au", "relative_intensity": null, "raman_active": false, "kinetic_energy": "O 93%", "motion": "turns SO₄ groups"}, {"frequency_cm-1": 226, "symmetry": "B2g", "relative_intensity": null, "raman_active": true, "kinetic_energy": "O 70%, Ce 17%"}, {"frequency_cm-1": 247, "symmetry": "B3g", "relative_intensity": null, "raman_active": true, "kinetic_energy": "O 90%", "motion": "shifts H₂O groups"}, {"frequency_cm-1": 255, "symmetry": "B1g", "relative_intensity": null, "raman_active": true, "kinetic_energy": "O 89%", "motion": "shifts H₂O groups"}, {"frequency_cm-1": 258, "symmetry": "B2g", "relative_intensity": null, "raman_active": true, "kinetic_energy": "O 90%", "motion": "shifts H₂O groups"}, {"frequency_cm-1": 265, "symmetry": "B3u (∥ a)", "relative_intensity": 0, "raman_active": false, "kinetic_energy": "O 86%", "motion": "shifts H₂O groups"}, {"frequency_cm-1": 267, "symmetry": "Au", "relative_intensity": null, "raman_active": false, "kinetic_energy": "O 89%", "motion": "shifts H₂O groups"}, {"frequency_cm-1": 270, "symmetry": "B1u (∥ c)", "relative_intensity": 1, "raman_active": false, "kinetic_energy": "O 88%", "motion": "shifts H₂O groups"}, {"frequency_cm-1": 275, "symmetry": "B2u (∥ b)", "relative_intensity": 2, "raman_active": false, "kinetic_energy": "O 86%"}, {"frequency_cm-1": 279, "symmetry": "Ag", "relative_intensity": null, "raman_active": true, "kinetic_energy": "O 87%", "motion": "shifts H₂O groups"}, {"frequency_cm-1": 390, "symmetry": "B2u (∥ b)", "relative_intensity": 0, "raman_active": false, "kinetic_energy": "O 87%", "motion": "shifts H₂O groups"}, {"frequency_cm-1": 391, "symmetry": "B3u (∥ a)", "relative_intensity": 0, "raman_active": false, "kinetic_energy": "O 83%", "motion": "shifts H₂O groups"}, {"frequency_cm-1": 395, "symmetry": "B1u (∥ c)", "relative_intensity": 0, "raman_active": false, "kinetic_energy": "O 84%", "motion": "stretches Ce–O"}, {"frequency_cm-1": 401, "symmetry": "Au", "relative_intensity": null, "raman_active": false, "kinetic_energy": "O 90%", "motion": "shifts H₂O groups"}, {"frequency_cm-1": 401, "symmetry": "B2g", "relative_intensity": null, "raman_active": true, "kinetic_energy": "O 86%", "motion": "shifts H₂O groups"}, {"frequency_cm-1": 402, "symmetry": "Ag", "relative_intensity": null, "raman_active": true, "kinetic_energy": "O 93%", "motion": "shifts H₂O groups"}, {"frequency_cm-1": 406, "symmetry": "B3g", "relative_intensity": null, "raman_active": true, "kinetic_energy": "O 82%", "motion": "shifts H₂O groups"}, {"frequency_cm-1": 407, "symmetry": "B1u (∥ c)", "relative_intensity": 0, "raman_active": false, "kinetic_energy": "O 95%", "motion": "bends SO₄ groups"}, {"frequency_cm-1": 408, "symmetry": "B1g", "relative_intensity": null, "raman_active": true, "kinetic_energy": "O 96%", "motion": "bends SO₄ groups"}, {"frequency_cm-1": 426, "symmetry": "Au", "relative_intensity": null, "raman_active": false, "kinetic_energy": "O 98%", "motion": "bends SO₄ groups"}, {"frequency_cm-1": 430, "symmetry": "Ag", "relative_intensity": null, "raman_active": true, "kinetic_energy": "O 93%", "motion": "bends SO₄ groups"}, {"frequency_cm-1": 431, "symmetry": "B1g", "relative_intensity": null, "raman_active": true, "kinetic_energy": "O 75%, Ce 15%", "motion": "shifts H₂O groups"}, {"frequency_cm-1": 453, "symmetry": "B1g", "relative_intensity": null, "raman_active": true, "kinetic_energy": "O 94%", "motion": "bends SO₄ groups"}, {"frequency_cm-1": 457, "symmetry": "Ag", "relative_intensity": null, "raman_active": true, "kinetic_energy": "O 93%", "motion": "bends SO₄ groups"}, {"frequency_cm-1": 470, "symmetry": "Au", "relative_intensity": null, "raman_active": false, "kinetic_energy": "O 88%", "motion": "bends SO₄ groups"}, {"frequency_cm-1": 478, "symmetry": "B1u (∥ c)", "relative_intensity": 0, "raman_active": false, "kinetic_energy": "O 85%", "motion": "bends SO₄ groups"}, {"frequency_cm-1": 514, "symmetry": "B3u (∥ a)", "relative_intensity": 12, "raman_active": false, "kinetic_energy": "H 66%, O 24%", "motion": "turns H₂O groups"}, {"frequency_cm-1": 520, "symmetry": "B2u (∥ b)", "relative_intensity": 1, "raman_active": false, "kinetic_energy": "H 72%, O 21%", "motion": "turns H₂O groups"}, {"frequency_cm-1": 525, "symmetry": "B3g", "relative_intensity": null, "raman_active": true, "kinetic_energy": "H 60%, O 29%", "motion": "turns H₂O groups"}, {"frequency_cm-1": 531, "symmetry": "B2g", "relative_intensity": null, "raman_active": true, "kinetic_energy": "H 64%, O 26%", "motion": "turns H₂O groups"}, {"frequency_cm-1": 568, "symmetry": "B1g", "relative_intensity": null, "raman_active": true, "kinetic_energy": "H 60%, O 30%", "motion": "turns H₂O groups"}, {"frequency_cm-1": 573, "symmetry": "B3g", "relative_intensity": null, "raman_active": true, "kinetic_energy": "O 53%, S 27%, H 20%", "motion": "bends SO₄ groups"}, {"frequency_cm-1": 574, "symmetry": "B2g", "relative_intensity": null, "raman_active": true, "kinetic_energy": "O 49%, S 26%, H 25%", "motion": "bends SO₄ groups"}, {"frequency_cm-1": 576, "symmetry": "B3u (∥ a)", "relative_intensity": 0, "raman_active": false, "kinetic_energy": "O 63%, S 27%", "motion": "bends SO₄ groups"}, {"frequency_cm-1": 577, "symmetry": "B2u (∥ b)", "relative_intensity": 3, "raman_active": false, "kinetic_energy": "H 64%, O 24%", "motion": "turns H₂O groups"}, {"frequency_cm-1": 578, "symmetry": "B3u (∥ a)", "relative_intensity": 1, "raman_active": false, "kinetic_energy": "H 76%, O 18%", "motion": "turns H₂O groups"}, {"frequency_cm-1": 580, "symmetry": "Ag", "relative_intensity": null, "raman_active": true, "kinetic_energy": "H 63%, O 27%", "motion": "turns H₂O groups"}, {"frequency_cm-1": 585, "symmetry": "B1u (∥ c)", "relative_intensity": 0, "raman_active": false, "kinetic_energy": "O 53%, H 25%, S 21%", "motion": "bends SO₄ groups"}, {"frequency_cm-1": 586, "symmetry": "B2u (∥ b)", "relative_intensity": 0, "raman_active": false, "kinetic_energy": "O 59%, S 21%, H 20%", "motion": "bends SO₄ groups"}, {"frequency_cm-1": 595, "symmetry": "Au", "relative_intensity": null, "raman_active": false, "kinetic_energy": "O 54%, H 25%, S 21%", "motion": "bends SO₄ groups"}, {"frequency_cm-1": 632, "symmetry": "B1u (∥ c)", "relative_intensity": 0, "raman_active": false, "kinetic_energy": "H 72%, O 25%", "motion": "turns H₂O groups"}, {"frequency_cm-1": 632, "symmetry": "B1g", "relative_intensity": null, "raman_active": true, "kinetic_energy": "O 53%, H 35%", "motion": "bends SO₄ groups"}, {"frequency_cm-1": 634, "symmetry": "Au", "relative_intensity": null, "raman_active": false, "kinetic_energy": "H 81%, O 19%", "motion": "turns H₂O groups"}, {"frequency_cm-1": 635, "symmetry": "Ag", "relative_intensity": null, "raman_active": true, "kinetic_energy": "O 54%, H 33%", "motion": "bends SO₄ groups"}, {"frequency_cm-1": 637, "symmetry": "B2g", "relative_intensity": null, "raman_active": true, "kinetic_energy": "H 62%, O 34%", "motion": "turns H₂O groups"}, {"frequency_cm-1": 637, "symmetry": "B3g", "relative_intensity": null, "raman_active": true, "kinetic_energy": "H 50%, O 42%"}, {"frequency_cm-1": 639, "symmetry": "B3g", "relative_intensity": null, "raman_active": true, "kinetic_energy": "H 78%, O 18%", "motion": "turns H₂O groups"}, {"frequency_cm-1": 645, "symmetry": "B2g", "relative_intensity": null, "raman_active": true, "kinetic_energy": "H 65%, O 28%", "motion": "turns H₂O groups"}, {"frequency_cm-1": 656, "symmetry": "B2u (∥ b)", "relative_intensity": 0, "raman_active": false, "kinetic_energy": "H 54%, O 38%"}, {"frequency_cm-1": 657, "symmetry": "B3u (∥ a)", "relative_intensity": 0, "raman_active": false, "kinetic_energy": "H 47%, O 43%"}, {"frequency_cm-1": 659, "symmetry": "Au", "relative_intensity": null, "raman_active": false, "kinetic_energy": "H 88%", "motion": "turns H₂O groups"}, {"frequency_cm-1": 661, "symmetry": "B1u (∥ c)", "relative_intensity": 0, "raman_active": false, "kinetic_energy": "H 92%", "motion": "turns H₂O groups"}, {"frequency_cm-1": 671, "symmetry": "Ag", "relative_intensity": null, "raman_active": true, "kinetic_energy": "H 90%", "motion": "turns H₂O groups"}, {"frequency_cm-1": 675, "symmetry": "B1g", "relative_intensity": null, "raman_active": true, "kinetic_energy": "H 94%", "motion": "turns H₂O groups"}, {"frequency_cm-1": 694, "symmetry": "B3u (∥ a)", "relative_intensity": 1, "raman_active": false, "kinetic_energy": "H 90%", "motion": "turns H₂O groups"}, {"frequency_cm-1": 696, "symmetry": "B3g", "relative_intensity": null, "raman_active": true, "kinetic_energy": "H 82%", "motion": "turns H₂O groups"}, {"frequency_cm-1": 705, "symmetry": "B2u (∥ b)", "relative_intensity": 0, "raman_active": false, "kinetic_energy": "H 78%, O 19%", "motion": "turns H₂O groups"}, {"frequency_cm-1": 706, "symmetry": "B2g", "relative_intensity": null, "raman_active": true, "kinetic_energy": "H 71%, O 25%", "motion": "turns H₂O groups"}, {"frequency_cm-1": 758, "symmetry": "B1u (∥ c)", "relative_intensity": 2, "raman_active": false, "kinetic_energy": "H 89%", "motion": "turns H₂O groups"}, {"frequency_cm-1": 765, "symmetry": "Au", "relative_intensity": null, "raman_active": false, "kinetic_energy": "H 84%, O 16%", "motion": "turns H₂O groups"}, {"frequency_cm-1": 819, "symmetry": "Ag", "relative_intensity": null, "raman_active": true, "kinetic_energy": "H 95%", "motion": "turns H₂O groups"}, {"frequency_cm-1": 820, "symmetry": "B1g", "relative_intensity": null, "raman_active": true, "kinetic_energy": "H 95%", "motion": "turns H₂O groups"}, {"frequency_cm-1": 987, "symmetry": "B3g", "relative_intensity": null, "raman_active": true, "kinetic_energy": "O 57%, S 42%", "motion": "stretches S–O antisymmetrically"}, {"frequency_cm-1": 989, "symmetry": "B3u (∥ a)", "relative_intensity": 7, "raman_active": false, "kinetic_energy": "O 57%, S 42%", "motion": "stretches S–O antisymmetrically"}, {"frequency_cm-1": 1006, "symmetry": "B1u (∥ c)", "relative_intensity": 2, "raman_active": false, "kinetic_energy": "O 98%", "motion": "stretches S–O symmetrically"}, {"frequency_cm-1": 1009, "symmetry": "B1g", "relative_intensity": null, "raman_active": true, "kinetic_energy": "O 100%", "motion": "stretches S–O symmetrically"}, {"frequency_cm-1": 1014, "symmetry": "Ag", "relative_intensity": null, "raman_active": true, "kinetic_energy": "O 100%", "motion": "stretches S–O symmetrically"}, {"frequency_cm-1": 1014, "symmetry": "Au", "relative_intensity": null, "raman_active": false, "kinetic_energy": "O 100%", "motion": "stretches S–O symmetrically"}, {"frequency_cm-1": 1021, "symmetry": "B2u (∥ b)", "relative_intensity": 41, "raman_active": false, "kinetic_energy": "O 55%, S 44%", "motion": "stretches S–O antisymmetrically"}, {"frequency_cm-1": 1025, "symmetry": "B2g", "relative_intensity": null, "raman_active": true, "kinetic_energy": "O 55%, S 43%", "motion": "stretches S–O antisymmetrically"}, {"frequency_cm-1": 1075, "symmetry": "B1u (∥ c)", "relative_intensity": 23, "raman_active": false, "kinetic_energy": "O 58%, S 41%", "motion": "stretches S–O antisymmetrically"}, {"frequency_cm-1": 1112, "symmetry": "Ag", "relative_intensity": null, "raman_active": true, "kinetic_energy": "O 56%, S 42%", "motion": "stretches S–O antisymmetrically"}, {"frequency_cm-1": 1124, "symmetry": "B1g", "relative_intensity": null, "raman_active": true, "kinetic_energy": "O 56%, S 43%", "motion": "stretches S–O antisymmetrically"}, {"frequency_cm-1": 1135, "symmetry": "B3u (∥ a)", "relative_intensity": 16, "raman_active": false, "kinetic_energy": "O 55%, S 44%", "motion": "stretches S–O antisymmetrically"}, {"frequency_cm-1": 1139, "symmetry": "B2u (∥ b)", "relative_intensity": 3, "raman_active": false, "kinetic_energy": "O 55%, S 44%", "motion": "stretches S–O antisymmetrically"}, {"frequency_cm-1": 1142, "symmetry": "B3g", "relative_intensity": null, "raman_active": true, "kinetic_energy": "O 54%, S 44%", "motion": "stretches S–O antisymmetrically"}, {"frequency_cm-1": 1143, "symmetry": "B2g", "relative_intensity": null, "raman_active": true, "kinetic_energy": "O 54%, S 44%", "motion": "stretches S–O antisymmetrically"}, {"frequency_cm-1": 1147, "symmetry": "Au", "relative_intensity": null, "raman_active": false, "kinetic_energy": "O 55%, S 42%", "motion": "stretches S–O antisymmetrically"}, {"frequency_cm-1": 1630, "symmetry": "B3u (∥ a)", "relative_intensity": 2, "raman_active": false, "kinetic_energy": "H 92%", "motion": "bends H₂O groups"}, {"frequency_cm-1": 1631, "symmetry": "B2u (∥ b)", "relative_intensity": 1, "raman_active": false, "kinetic_energy": "H 92%", "motion": "bends H₂O groups"}, {"frequency_cm-1": 1644, "symmetry": "B1g", "relative_intensity": null, "raman_active": true, "kinetic_energy": "H 92%", "motion": "bends H₂O groups"}, {"frequency_cm-1": 1646, "symmetry": "Ag", "relative_intensity": null, "raman_active": true, "kinetic_energy": "H 92%", "motion": "bends H₂O groups"}, {"frequency_cm-1": 1653, "symmetry": "B3g", "relative_intensity": null, "raman_active": true, "kinetic_energy": "H 92%", "motion": "bends H₂O groups"}, {"frequency_cm-1": 1653, "symmetry": "B2g", "relative_intensity": null, "raman_active": true, "kinetic_energy": "H 92%", "motion": "bends H₂O groups"}, {"frequency_cm-1": 1663, "symmetry": "B1u (∥ c)", "relative_intensity": 4, "raman_active": false, "kinetic_energy": "H 93%", "motion": "bends H₂O groups"}, {"frequency_cm-1": 1674, "symmetry": "Au", "relative_intensity": null, "raman_active": false, "kinetic_energy": "H 93%", "motion": "bends H₂O groups"}, {"frequency_cm-1": 3263, "symmetry": "B2g", "relative_intensity": null, "raman_active": true, "kinetic_energy": "H 95%", "motion": "stretches O–H"}, {"frequency_cm-1": 3264, "symmetry": "B3g", "relative_intensity": null, "raman_active": true, "kinetic_energy": "H 95%", "motion": "stretches O–H"}, {"frequency_cm-1": 3265, "symmetry": "B2u (∥ b)", "relative_intensity": 6, "raman_active": false, "kinetic_energy": "H 94%", "motion": "stretches O–H"}, {"frequency_cm-1": 3265, "symmetry": "B3u (∥ a)", "relative_intensity": 8, "raman_active": false, "kinetic_energy": "H 94%", "motion": "stretches O–H"}, {"frequency_cm-1": 3277, "symmetry": "Ag", "relative_intensity": null, "raman_active": true, "kinetic_energy": "H 93%", "motion": "stretches O–H"}, {"frequency_cm-1": 3277, "symmetry": "B1g", "relative_intensity": null, "raman_active": true, "kinetic_energy": "H 93%", "motion": "stretches O–H"}, {"frequency_cm-1": 3289, "symmetry": "B1u (∥ c)", "relative_intensity": 100, "raman_active": false, "kinetic_energy": "H 95%", "motion": "stretches O–H"}, {"frequency_cm-1": 3398, "symmetry": "Au", "relative_intensity": null, "raman_active": false, "kinetic_energy": "H 96%", "motion": "stretches O–H symmetrically"}, {"frequency_cm-1": 3419, "symmetry": "B2u (∥ b)", "relative_intensity": 32, "raman_active": false, "kinetic_energy": "H 94%", "motion": "stretches O–H"}, {"frequency_cm-1": 3420, "symmetry": "B3u (∥ a)", "relative_intensity": 28, "raman_active": false, "kinetic_energy": "H 94%", "motion": "stretches O–H"}, {"frequency_cm-1": 3432, "symmetry": "B2g", "relative_intensity": null, "raman_active": true, "kinetic_energy": "H 93%", "motion": "stretches O–H"}, {"frequency_cm-1": 3432, "symmetry": "B3g", "relative_intensity": null, "raman_active": true, "kinetic_energy": "H 93%", "motion": "stretches O–H"}, {"frequency_cm-1": 3439, "symmetry": "B1g", "relative_intensity": null, "raman_active": true, "kinetic_energy": "H 95%", "motion": "stretches O–H"}, {"frequency_cm-1": 3440, "symmetry": "Ag", "relative_intensity": null, "raman_active": true, "kinetic_energy": "H 95%", "motion": "stretches O–H"}, {"frequency_cm-1": 3461, "symmetry": "B1u (∥ c)", "relative_intensity": 4, "raman_active": false, "kinetic_energy": "H 93%", "motion": "stretches O–H"}, {"frequency_cm-1": 3473, "symmetry": "Au", "relative_intensity": null, "raman_active": false, "kinetic_energy": "H 92%", "motion": "stretches O–H antisymmetrically"}]}, "structure": {"origin_choice": 2, "cell": {"a": 5.504, "b": 12.199, "c": 26.688}, "sites": [["Ce", "8a", 0.125, 0.125, 0.125], ["H", "32h", 0.0535, 0.0042, 0.3045], ["H", "32h", 0.1228, 0.3485, 0.9781], ["S", "16g", 0.125, 0.125, 0.4319], ["O", "32h", 0.0931, 0.3589, 0.7128], ["O", "32h", 0.0999, 0.0274, 0.8511], ["O", "32h", 0.1064, 0.3151, 0.3053]], "relaxed_in": "r²SCAN+rVV10", "starting_structure": "a calculated one from the Materials Project"}, "ground_state": {"method": "r²SCAN+rVV10", "program": "dft", "energy_above_hull_meV_per_atom": 0, "magnetic_order": "none"}, "notes_on_the_results": {"notes": ["The Born charges, as means over directions and each element's atoms, are 5.83 for Ce, 0.74 for H, 4.54 for S and −1.74 for O. A line's dipole needn't follow from the mean Born charges, since their principal values run from 4.91 to 7.52 for Ce, from 0.22 to 1.82 for H, from 3.64 to 6.01 for S and from −4.48 to −0.73 for O.", "The lowest vibration at Γ, at 20 cm⁻¹, is too near zero to tell whether the crystal would distort."]}, "run_times": {"this_property": ["r²SCAN+rVV10 finite-difference Γ-point phonons with their ground state (46 atoms, 81 k-points): 30 min on 16 vCPUs (AMD EPYC).", "r²SCAN DFPT permittivity and Born charges with their ground state (46 atoms, 81 k-points, 160-point k-mesh for the field's response in a reduced basis): 11 min on 16 vCPUs (AMD EPYC).", "Together these used 11 vCPU-hours."]}}